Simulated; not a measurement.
{"series": "WO(OH)Cl2* → WOCl2* + OH*, on the clean faces of conductors", "what_changes": "the face", "about": "These values are gathered from the members' own records, and the series may have further members that aren't given here. A pair of members is compared in the methods that have both. The methods disagree on it if two put it in opposite orders, each by more than any stated margin, and it's otherwise too close to tell if one is within that margin. Signs are counted likewise. A percentage is null where the mean size is within the margin. Agreement between methods doesn't show that they're right.", "quantities": [{"quantity": "the reaction's energy, in eV", "methods_and_checks": ["Plane-wave PAW DFT. rev-vdW-DF2 made the structures and vibrations, from starts that learned potentials proposed, and r²SCAN+rVV10, optB88-vdW and RPBE are single points on those structures. optB88-vdW is close kin to rev-vdW-DF2, so their agreement shows little, and RPBE has no dispersion, so it binds large fragments too weakly. A star marks what is adsorbed. Each fragment is alone in its cell on a clean face, where a film that grows is crowded and rough. Energies are electronic, with no zero-point energy unless they say so. Against 9 binding energies of H, O and small molecules on Ru, Rh and Ir, derived from measurements, the mean absolute error was 0.33 eV (29% of the mean size) in rev-vdW-DF2, 0.49 (43%) in r²SCAN+rVV10, 0.33 (29%) in optB88-vdW and 0.29 (25%) in RPBE. In rev-vdW-DF2, all of them were too strong. RPBE's error is mostly that of NH₃ and two alkanes, which it binds too weakly or not at all. In rev-vdW-DF2, 7 differences between them of over 0.2 eV (0.61 on average) were 25% off, and 100% had the right sign. So rev-vdW-DF2 missed our pass mark (0.2 eV and 25%, with differences under 50% off and 85% right in sign). Trends between faces are barely tested. No measured case had a halogen, a precursor or a large ligand, or was on Mo or a compound. In all 26 whole reactions that were checked against tabulated enthalpies (of metal halides, carbonyls and RuO₄), all four methods put the way from the gaseous precursor to the film too far uphill, by a mean 1.6 to 1.9 eV a molecule (47% to 57% of the mean size). Their spread doesn't show this error, and how it's shared among the steps is unknown."], "members": [{"member": "W(110)", "rev-vdW-DF2": -0.1, "r²SCAN+rVV10": -0.24, "optB88-vdW": -0.07, "RPBE": -0.01}, {"member": "tetragonal WSi₂(112)", "note": "WO(OH)Cl2* moves an atom of the slab by 1.51 Å, so it doesn't simply lie on the face as that was cut.", "rev-vdW-DF2": -0.62, "r²SCAN+rVV10": -0.83, "optB88-vdW": -0.56, "RPBE": -0.81}], "agreement": {"margin": 0.05, "all methods but RPBE": {"on_each_member's_sign": {"agree": 2, "disagree": 0}, "on_each_pair's_order": {"agree": 1, "disagree": 0}}, "all methods": {"on_each_member's_sign": {"agree": 1, "disagree": 0, "too_close_to_tell": 1}, "on_each_pair's_order": {"agree": 1, "disagree": 0}}, "r²SCAN+rVV10 against rev-vdW-DF2": {"on_each_member's_sign": {"agree": 2, "disagree": 0}, "on_each_pair's_order": {"agree": 1, "disagree": 0}, "mean_difference": -0.175, "mean_absolute_difference_as_percent_of_the_mean_size": 48.6, "mean_absolute_difference_in_changes_between_members_as_percent_of_their_mean_size": 13.5}, "optB88-vdW against rev-vdW-DF2": {"on_each_member's_sign": {"agree": 2, "disagree": 0}, "on_each_pair's_order": {"agree": 1, "disagree": 0}, "mean_difference": 0.045, "mean_absolute_difference_as_percent_of_the_mean_size": 12.5, "mean_absolute_difference_in_changes_between_members_as_percent_of_their_mean_size": 5.8}, "RPBE against rev-vdW-DF2": {"on_each_member's_sign": {"agree": 1, "disagree": 0, "too_close_to_tell": 1}, "on_each_pair's_order": {"agree": 1, "disagree": 0}, "mean_difference": -0.05, "mean_absolute_difference_as_percent_of_the_mean_size": 38.9, "mean_absolute_difference_in_changes_between_members_as_percent_of_their_mean_size": 53.8}}}, {"quantity": "the barrier, as the rise from the reactants to the highest of them, the top and the products, in eV", "methods_and_checks": ["Plane-wave PAW DFT. rev-vdW-DF2 made the structures and vibrations, from starts that learned potentials proposed, and r²SCAN+rVV10, optB88-vdW and RPBE are single points on those structures. optB88-vdW is close kin to rev-vdW-DF2, so their agreement shows little, and RPBE has no dispersion, so it binds large fragments too weakly. A star marks what is adsorbed. Each fragment is alone in its cell on a clean face, where a film that grows is crowded and rough. Energies are electronic, with no zero-point energy unless they say so. Against 15 barriers of small molecules on Ru, Rh, Ir and NiAl, derived from measurements (three are those of functionals that match molecular beams, one of them RPBE), the mean absolute error was 0.41 eV (46% of the mean size) in rev-vdW-DF2, 0.50 (55%) in r²SCAN+rVV10, 0.35 (39%) in optB88-vdW and 0.16 (18%) in RPBE. On average rev-vdW-DF2 put the 7 from the gas 0.56 eV (77%) too low, the 5 splittings on the surface 0.29 eV (31%) too low and the 3 recombinations 0.28 eV (22%) too high. In rev-vdW-DF2, 29 differences between them of over 0.2 eV (0.87 on average) were 58% off, and 86% had the right sign. So rev-vdW-DF2 missed our pass mark (0.2 eV and 25%, with differences under 50% off and 85% right in sign). RPBE met it. Trends between faces are barely tested. No measured case had a halogen, a precursor or a large ligand, or was on Mo or a silicide. In all 26 whole reactions that were checked against tabulated enthalpies (of metal halides, carbonyls and RuO₄), all four methods put the way from the gaseous precursor to the film too far uphill, by a mean 1.6 to 1.9 eV a molecule (47% to 57% of the mean size). Their spread doesn't show this error, and how it's shared among the steps is unknown."], "members": [{"member": "W(110)", "note": "Further bonds part past its top.", "rev-vdW-DF2": 0.68, "r²SCAN+rVV10": 0.7, "optB88-vdW": 0.72, "RPBE": 0.95}, {"member": "tetragonal WSi₂(112)", "note": "WO(OH)Cl2* moves an atom of the slab by 1.51 Å, so it doesn't simply lie on the face as that was cut. The top moves distant atoms of the slab by up to 0.57 Å, so its energy may include a change of the face itself.", "rev-vdW-DF2": 0.1, "r²SCAN+rVV10": 0.02, "optB88-vdW": 0.14, "RPBE": 0.05}], "agreement": {"margin": 0.05, "all methods but RPBE": {"on_each_member's_sign": {"agree": 1, "disagree": 0, "too_close_to_tell": 1}, "on_each_pair's_order": {"agree": 1, "disagree": 0}}, "all methods": {"on_each_member's_sign": {"agree": 1, "disagree": 0, "too_close_to_tell": 1}, "on_each_pair's_order": {"agree": 1, "disagree": 0}}, "r²SCAN+rVV10 against rev-vdW-DF2": {"on_each_member's_sign": {"agree": 1, "disagree": 0, "too_close_to_tell": 1}, "on_each_pair's_order": {"agree": 1, "disagree": 0}, "mean_difference": -0.03, "mean_absolute_difference_as_percent_of_the_mean_size": 12.8, "mean_absolute_difference_in_changes_between_members_as_percent_of_their_mean_size": 17.2}, "optB88-vdW against rev-vdW-DF2": {"on_each_member's_sign": {"agree": 2, "disagree": 0}, "on_each_pair's_order": {"agree": 1, "disagree": 0}, "mean_difference": 0.04, "mean_absolute_difference_as_percent_of_the_mean_size": 10.3, "mean_absolute_difference_in_changes_between_members_as_percent_of_their_mean_size": 0.0}, "RPBE against rev-vdW-DF2": {"on_each_member's_sign": {"agree": 1, "disagree": 0, "too_close_to_tell": 1}, "on_each_pair's_order": {"agree": 1, "disagree": 0}, "mean_difference": 0.11, "mean_absolute_difference_as_percent_of_the_mean_size": 41.0, "mean_absolute_difference_in_changes_between_members_as_percent_of_their_mean_size": 55.2}}}]}